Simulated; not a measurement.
{"formula": "La2Ce2O7", "space_group": "Fd-3m", "property": "electric field gradients and quadrupole couplings", "method": {"name": "r²SCAN", "program": "dft", "known_error": "In our tests on 74 crystals, 83 quadrupole couplings of various elements lay typically 10% from the measured ones, and within 25% four times in five, though small ones can be far off."}, "notes": ["The gradients are for atoms at rest. Vzz is the tensor's principal value of largest size. A coupling is the size of eQVzz/h, for the isotope's tabulated quadrupole moment Q (Stone, IAEA, INDC(NDS)-0833, 2021). A site's number counts its element's sites in the structure's order.", "Spin–orbit coupling is left out, which can move the gradients at and beside Ce. In our tests it moved some heavy elements' by next to nothing, and Bi's in Bi₂Se₃ by over half.", "The remaining notes are on the crystal's structure and ground state.", "The gap in r²SCAN is typically 20 to 30% too narrow, by our tests."], "values": {"sites": {"La": {"Vzz_1e21_V_per_m2": -12.1, "asymmetry": 0.0, "Vzz_axis": "along ⟨111⟩ (towards a neighbouring O)", "isotope": "139La", "quadrupole_coupling_size_MHz": 60.3, "highest_NQR_line_MHz": 12.9}, "Ce": {"Vzz_1e21_V_per_m2": 34.5, "asymmetry": 0.0}, "O1": {"Vzz_1e21_V_per_m2": 0.0}, "O2": {"Vzz_1e21_V_per_m2": 1.6, "asymmetry": 0.62, "isotope": "17O", "quadrupole_coupling_size_MHz": 0.989, "highest_NQR_line_MHz": 0.279}}}, "structure": {"origin_choice": 2, "cell": {"a": 11.188}, "sites": [["La", "16c", 0, 0, 0], ["Ce", "16d", 0.5, 0.5, 0.5], ["O", "8a", 0.125, 0.125, 0.125], ["O", "48f", 0.4058, 0.125, 0.125]], "relaxed_in": "r²SCAN", "starting_structure": "a calculated one from the Materials Project"}, "ground_state": {"method": "r²SCAN", "program": "dft", "energy_above_hull_meV_per_atom": 15, "magnetic_order": "none"}, "notes_on_the_results": {"notes": ["Among the atoms of La, Vzz lies along 4 different directions."]}, "run_times": {"this_property": ["r²SCAN single point with electric field gradients (22 atoms, 5×5×5 k-mesh): 25 s on 4 vCPUs (Intel Xeon)."]}}